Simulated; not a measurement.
{"formula": "AgInS2", "space_group": "Pna2_1", "property": "surface energy and band edges", "of": {"face": "(0 1 0)", "termination": "AgInS2, with AgInS2 at 2.07 Å beneath it as cut"}, "method": {"name": "r²SCAN on a slab, with HSE06 for the band edges that are marked so", "program": "dft", "known_error": "In our tests on ten faces, ionisation energies were on average 0.4 eV off in HSE06 and 0.8 in r²SCAN, and up to 1.1 and 1.7 too low (MgO), and seven faces' affinities 0.3 and 0.4 eV off on average, and up to 0.9 and 1.2; the surface energy is untested."}, "notes": ["The cut breaks 4.2 Ag–S (2.57 Å) and 4.2 In–S (2.47 Å) bonds per nm², for the two new faces together.", "The slab is bare and stoichiometric. A learned potential (PET-OMat) chose its cut and starting positions, from which r²SCAN relaxed it, with its middle held. A reconstruction may have been missed.", "The remaining notes are on the crystal's structure and ground state.", "r²SCAN puts Cu's and Ag's filled d levels too high, so such a compound's gap is typically 0.6 to 1.1 eV too narrow, and can close."], "values": {"surface_energy_J_per_m2": 0.42, "ionisation_energy_eV": 5.97, "electron_affinity_eV": 5.0, "ionisation_energy_hse06_eV": 6.42, "electron_affinity_hse06_eV": 4.82, "gap_at_face_eV": 0.97, "tensile_surface_stress_averaged_over_directions_N_per_m": 0.3, "outer_atoms_move_out_from_slab_middle_A": {"S": {"least": -0.1, "greatest": 0.39}, "In": -0.49, "Ag": -0.63}}, "structure": {"cell": {"a": 7.049, "b": 8.299, "c": 6.743}, "sites": [["Ag", "4a", 0.0883, 0.1239, 0], ["In", "4a", 0.077, 0.6258, -0.0043], ["S", "4a", 0.0718, 0.6217, 0.3641], ["S", "4a", 0.0892, 0.1286, 0.3787]], "relaxed_in": "r²SCAN", "starting_structure": "a measured one from the Crystallography Open Database", "slab": {"atoms": 48, "thickness_A": 24.9, "surface_cell": {"a": 6.74, "b": 7.05, "gamma": 90.0}}}, "ground_state": {"method": "r²SCAN", "program": "dft", "energy_above_hull_meV_per_atom": 0, "magnetic_order": "none"}, "notes_on_the_results": {"notes": ["Another cut of this face gives 0.43 J/m²."]}, "run_times": {"this_property": ["The learned potential PET-OMat, first guess at the structure, which DFT may not use (16 atoms): 8 s on 4 vCPUs (Intel Xeon).", "The learned potential PET-OMat, screening and relaxations of candidate slabs, 3 runs (at most 128 atoms): from 59 s (1 face) to 5.2 min (13 faces) on 16 vCPUs, summing to 7.7 min.", "r²SCAN relaxation in a fixed cell, 8 runs (cell with vacuum): from 68 s (32 atoms, 16 k-points, 3 steps) to 7.0 min (48 atoms, 12 k-points, 3 steps) on 16 vCPUs, summing to 31 min.", "r²SCAN single point, 14 runs: from 25 s (32 atoms, 20 k-points, cell with vacuum) to 15 min (48 atoms, 45 k-points, cell with vacuum) on 16 vCPUs, summing to 40 min.", "r²SCAN single point, 7 runs: from 44 s (32 atoms, 6 k-points, cell with vacuum) to 94 s (16 atoms, 100 k-points) on 4 vCPUs (Intel Xeon), summing to 7.9 min.", "r²SCAN single point (96 atoms, 27 k-points, cell with vacuum): 26 min on 32 vCPUs (AMD EPYC).", "r²SCAN single point with band energies, 4 runs (48 atoms, cell with vacuum): from 2.4 min (15 k-points, bands at 14 k-points) to 5.5 min (20 k-points, bands at 16 k-points) on 16 vCPUs (AMD EPYC), summing to 16 min.", "r²SCAN single point with band energies (16 atoms, 54 k-points, bands at 1 k-point): 22 s on 4 vCPUs (Intel Xeon).", "HSE06 single point, 5 runs: from 2.9 min (16 atoms, 54 k-points) to 31 min (32 atoms, 6 k-points, cell with vacuum) on 16 vCPUs, summing to 54 min.", "Together these used 54 vCPU-hours.", "These runs were for 6 cuts of its faces together."]}}